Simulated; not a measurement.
{"formula": "TiNi6Ge", "space_group": "P4/mmm", "property": "Bader charges", "method": {"name": "r²SCAN, with Bader's analysis of the density", "program": "our DFT code", "known_error": "In our tests on over 100 crystals, our DFT code's and VASP's mean charges of an element differed by 0.01 e in the median, and by about 0.3 e at most, in perchlorates, where our DFT code's match a calculation with all the electrons."}, "notes": ["A Bader charge is not an oxidation state: in a salt it's usually smaller, and in an alloy it also counts how the atoms share the space.", "Our own script averages the atoms' charges, and gives any maximum of the density on a bond between two like atoms of a non-metal or metalloid to those atoms.", "Electrons between the atoms, as in an electride, count as an atom's unless the density has a maximum there."], "structure": {"cell": {"a": 5.02, "c": 3.555}, "sites": [["Ti", "1a", 0, 0, 0], ["Ni", "2f", 0, 0.5, 0], ["Ni", "4k", 0.2501, 0.2501, 0.5], ["Ge", "1c", 0.5, 0.5, 0]], "relaxed_in": "r²SCAN", "starting_structure": "a calculated one from the Alexandria database"}, "values": {"mean_charges_e": {"Ti": 1.44, "Ni": -0.27, "Ge": 0.2}, "mean_basin_volumes_Å3": {"Ti": 8.7, "Ni": 11.4, "Ge": 12.5}}, "ground_state": {"method": "r²SCAN", "program": "our DFT code", "energy_above_hull_meV_per_atom": 20, "magnetic_order": "none"}, "run_times": {"this_property": ["Our DFT code, r²SCAN single point with Bader charges (8 atoms, 980 k-points): 28 s on 4 vCPUs (AMD EPYC)."]}}